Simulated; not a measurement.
{"formula": "InOsO4", "space_group": "P2_1/c", "property": "relaxed structure and formation energy", "method": {"name": "r²SCAN", "program": "dft", "known_error": "On oxides and halides in our tests, it missed measured formation enthalpies by 0.07 eV per atom and volumes by 1% on average. Its competing phases and elements may have used any of our builds. Put on one zero, their energies agreed within 0.13 meV per atom in nine of ten, but about one magnetic run in fifty ended in another state."}, "notes": ["A learned potential took the relaxation's first steps, and DFT finished it. No distortion of lower symmetry was looked for, except any that an order of spins or orbitals brings, so the crystal may be unstable against one.", "The values with spin–orbit coupling rest on a further run, with no atom moved and the spins started along c. All the others leave it out.", "The hull is built from a list of measured and predicted phases of these elements, in the same method. Most of those were relaxed by a learned potential and then loosely by DFT, which in a few left the potential's cell as it was.", "In our tests the cohesive energies of 22 transition metals missed by 0.4 eV per atom on average, and a compound carries its elements' errors in proportion.", "A label such as O1 counts that element's sites, in the structure's order.", "The formation energy is relative to tetragonal In, hcp Os and O₂ molecules.", "Our list of phases has no other structure of this formula, so none was compared.", "The magnetic orders were compared without spin–orbit coupling, which is strong on Os, and can change which is lowest.", "r²SCAN can choose the wrong magnetic order, or give one to a crystal that really has none."], "caution": "Some of these results are doubtful; see the notes after them.", "values": {"formation_energy_eV_per_atom": -1.405, "energy_above_hull_meV_per_atom": 1, "cohesive_energy_eV_per_atom": 5.05, "band_gap_eV": 0.48, "gap_is_direct": false, "least_direct_gap_eV": 0.57, "density_g_per_cm3": 8.64, "volume_Å3_per_atom": 11.83, "magnetic_order": "antiferromagnetic", "kind_of_order_is_decided_in_this_method": true, "net_moment_μB_per_formula_unit": 0.0, "formation_energy_with_spin_orbit_eV_per_atom": -1.407, "band_gap_with_spin_orbit_eV": 0.42, "dimensions_of_bonding": 3, "is_polar": false, "nearest_neighbours_Å": {"Os–O": 1.93, "In–O": 2.1}, "neighbours": {"In": "6 O (2 at 2.10, 2 at 2.13 and 2 at 2.24 Å) [InO₆ octahedron, angles 72 to 108°]", "Os": "6 O (2 at 1.93 and 4 at 1.97 Å) [OsO₆ octahedron, angles 82 to 98°]", "O1": "1 Os at 1.93 Å and 2 In at 2.10 and 2.13 Å", "O2": "2 Os at 1.97 Å (137° apart) and 1 In at 2.24 Å"}, "shortest_distances_of_other_pairs_Å": {"In–Os": 3.23, "In–In": 3.66, "Os–Os": 3.66}, "lowest_mixture_of_other_formulas": [{"formula": "Os2O5", "space_group": "C2/c", "share_of_atoms": 0.583, "formation_energy_eV_per_atom": -1.088, "structure_is_from": "OQMD"}, {"formula": "In2O3", "space_group": "Ia-3", "share_of_atoms": 0.417, "formation_energy_eV_per_atom": -1.851, "structure_is_from": "the Materials Project"}], "energy_above_that_mixture_meV_per_atom": 1}, "structure": {"cell": {"a": 5.715, "b": 4.723, "c": 5.605, "beta": 110.29}, "sites": [["In", "2a", 0, 0, 0], ["Os", "2d", 0.5, 0, 0.5], ["O", "4e", 0.1708, 0.1657, 0.3744], ["O", "4e", 0.372, 0.7112, 0.6782]], "relaxed_in": "r²SCAN", "before_relaxation": {"source": "a calculated one from the Alexandria database", "space_group": "P2_1/c", "cell": {"a": 5.772, "b": 4.785, "c": 5.625, "beta": 109.25}, "sites": [["In", "2a", 0, 0, 0], ["Os", "2d", 0.5, 0, 0.5], ["O", "4e", 0.1716, 0.1615, 0.3735], ["O", "4e", 0.3766, 0.7124, 0.6752]]}}, "notes_on_the_results": {"notes": ["Through its 6 O, In shares edges with 2 Os, and corners with 4 In (In–O–In 120°) and 4 Os. Through its 6 O, Os shares edges with 2 In, and corners with 4 In and 4 Os (Os–O–Os 137°).", "The band gap is indirect, from a point near k = (0.46, 0.35, −0.29) to the zone-boundary point k = (0.5, 0.5, −0.5). The least direct gap lies at the zone-boundary point k = (0.5, 0.5, −0.5). Here k is in the reciprocal axes of the conventional cell.", "Without a U, the gap in r²SCAN of a compound with moments on an open d shell can be several times too narrow."]}, "run_times": {"relaxation_and_ground_state": ["The learned potential PET-MAD, first guess at the structure, which DFT may not use (12 atoms): 11 s on 4 vCPUs (AMD EPYC).", "r²SCAN single point, 10 runs (12 atoms): from 9 s (120 k-points, light settings) to 30 s (150 k-points, spin-polarised, light settings) on 4 vCPUs (Intel Xeon), summing to 3.4 min.", "r²SCAN single point, 11 runs (spin-polarised): from 12 s (24 atoms, 60 k-points, light settings) to 26 s (12 atoms, 256 k-points) on 16 vCPUs (Intel Xeon), summing to 3.3 min.", "r²SCAN relaxation, 4 runs (spin-polarised): from 16 s (12 atoms, 256 k-points, 7 steps) to 51 s (24 atoms, 75 k-points, 6 steps) on 16 vCPUs, summing to 2.2 min.", "r²SCAN single point with band energies, 3 runs (12 atoms, spin-polarised): from 10 s (90 k-points, bands at 18 k-points) to 31 s (256 k-points, bands at 441 k-points) on 16 vCPUs (Intel Xeon), summing to 63 s.", "r²SCAN+SOC single point with band energies (12 atoms, 90 k-points, bands at 18 k-points): 26 s on 16 vCPUs (Intel Xeon).", "Together these used 2.1 vCPU-hours."]}}